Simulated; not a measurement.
{"formula": "Ta2AuAl3", "space_group": "P6_3/mmc", "property": "orbital make-up of the electronic states", "method": {"name": "r²SCAN, with Löwdin's projections of the states", "program": "our DFT code", "known_error": "In our tests on 61 crystals, our DFT code and VASP agreed within 0.05 eV on a centre and 1 point on a share nine times in ten, but another choice of orbitals often changes a share by 10 to 60% of itself, and typically moves a centre by 0.1 eV, or by 0.3 for an early metal's d and 0.7 for a metal's p."}, "notes": ["Our DFT code projects the states on free atoms' orbitals, made orthogonal by Löwdin's method, and our own script averages over energy, so counts and shares are approximate.", "A shell's centre is the mean energy of the middle 80% of its filled states, over all its element's atoms, and its marks are the means around their 10% and 90% points. Its count includes its share of the bonds, so a formally empty shell has one too.", "Energies are from the Fermi level, and states are counted down to −12 eV, or −17 for Ta 5d and Al 3p. A shell may have gaps between its marks, so its centre is a mean and needn't be a level. Weight in a distant band can pull a mark far out, and the centre too.", "Densities of states are of both spins, and are converged to about 5%, except beside narrow peaks and in dips. Those at the Fermi level are averaged over about 0.1 eV, so beside a steep edge they take in its tail.", "The rest of the states lies in shells that aren't named, such as most elements' outer s, or in no orbital, as between the atoms. Most metals' empty p shells aren't projected on, so their neighbours' counts and shares take in part of that weight.", "These states are calculated without spin–orbit coupling, which would split Au 5d and Ta 5d."], "structure": {"cell": {"a": 5.187, "c": 8.117}, "sites": [["Ta", "4f", "1/3", "2/3", 0.0723], ["Au", "2a", 0, 0, 0], ["Al", "6h", 0.8271, 0.6542, 0.25]], "relaxed_in": "r²SCAN", "starting_structure": "a calculated one from the Alexandria database"}, "values": {"filled_shells": {"Ta 5d": {"electrons_per_atom": 4.2, "centre_eV": -2.08, "lower_mark_eV": -5.8, "upper_mark_eV": -0.6}, "Au 5d": {"electrons_per_atom": 9.5, "centre_eV": -6.54, "lower_mark_eV": -7.7, "upper_mark_eV": -4.4}, "Al 3p": {"electrons_per_atom": 2.4, "centre_eV": -4.33, "lower_mark_eV": -8.6, "upper_mark_eV": -1.3}}, "states_at_the_fermi_level_per_eV_per_atom": 0.21, "mean_states_per_eV_per_atom_in_ranges_from_the_fermi_level": {"−1.5 to 0 eV": 0.56, "−0.3 to 0 eV": 0.34, "0 to 0.3 eV": 0.15, "0 to 1.5 eV": 0.33}, "shares_at_the_fermi_level_percent": {"Ta 5d": 70, "Al 3p": 16, "Au 5d": 4, "the rest": 9}, "states_at_the_fermi_level_per_eV_per_atom_of_its_element": {"Ta 5d": 0.44, "Au 5d": 0.056, "Al 3p": 0.069}}, "ground_state": {"method": "r²SCAN", "program": "our DFT code", "energy_above_hull_meV_per_atom": 0, "magnetic_order": "none"}, "notes_on_the_results": {"notes": ["Within 1.5 eV of the Fermi level the density of states, per eV and atom and averaged over about 0.1 eV, is highest (1.01) at −1.20 eV. It stays above half of that from −2.73 to −0.78 eV, which reaches beyond those 1.5 eV. Within 1.5 eV of the Fermi level it is lowest (0.13) at +0.15 eV."]}, "run_times": {"this_property": ["Our DFT code, r²SCAN single point with density of states (12 atoms, 320 k-points, 1,800-point k-mesh for the density of states): 59 s on 4 vCPUs (Intel Xeon Platinum 8488C)."]}}